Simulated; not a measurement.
{"formula": "C4H8N2O", "space_group": "P2_1/c", "property": "refractive index and optical absorption", "method": {"name": "r²SCAN+rVV10 by independent particles, moved to HSE06's gap, without excitons, local fields, phonons or spin–orbit coupling", "program": "dft", "known_error": "In our tests on three crystals of molecules or rare-gas atoms the refractive index was 6 to 9% too high, partly because their relaxed cells are denser than the measured ones."}, "notes": ["Local fields, which are strong in a molecule or a molecular ion, would lower the index most along its bonds, and can halve the birefringence, though they hardly changed a carbonate's.", "The onsets rest on HSE06's gap, which is too narrow in such crystals, and leave out excitons, which lower a real edge and so take back much of that error, or reverse it. In our two tests, that gap lay 0.3 and 0.4 eV above the measured edge of absorption.", "The remaining notes are on the crystal's structure and ground state.", "In a crystal of molecules, the gap in r²SCAN+rVV10 was typically 35 to 45% narrower than by G₀W₀ in our tests."], "caution": "The crystal's structure or ground state is in some doubt; see the notes after the results.", "values": {"refractive_index_at_long_wavelengths": 1.63, "electronic_permittivity": 2.66, "refractive_index_at_589_nm": 1.65, "refractive_index_at_589_nm_by_polarisation": {"at 14° from a": 1.54, "at 11° from c": 1.68, "along b": 1.71}, "birefringence_at_long_wavelengths": 0.164, "birefringence_at_589_nm": 0.173, "abbe_number": 55, "onset_of_direct_absorption_at_1_per_μm_eV": 6.43, "onset_above_band_gap_eV": 0.15, "onset_of_direct_absorption_at_10_per_μm_eV": 6.63, "direct_absorption_at_589_nm_per_μm": 0, "efficiency_of_an_ideal_solar_cell_0.5_μm_thick_by_direct_absorption_percent": 0.0}, "structure": {"cell": {"a": 7.075, "b": 9.288, "c": 7.775, "beta": 115.52}, "sites": [["C", "4e", 0.1989, 0.0197, 0.2523], ["C", "4e", 0.2381, 0.6121, 0.0432], ["C", "4e", 0.287, 0.1361, 0.5717], ["C", "4e", 0.2957, 0.0751, 0.7593], ["H", "4e", 0.065, 0.088, 0.1673], ["H", "4e", 0.1721, 0.2227, 0.5146], ["H", "4e", 0.1745, 0.5883, 0.6916], ["H", "4e", 0.1578, 0.1078, 0.7789], ["H", "4e", 0.339, 0.0652, 0.2463], ["H", "4e", 0.2616, 0.6515, 0.3119], ["H", "4e", 0.4397, 0.1767, 0.5889], ["H", "4e", 0.4362, 0.1107, 0.882], ["O", "4e", 0.204, 0.7352, 0.9743], ["N", "4e", 0.2247, 0.0119, 0.4461], ["N", "4e", 0.2974, 0.58, 0.2306]], "relaxed_in": "r²SCAN+rVV10", "starting_structure": "a measured one from the Crystallography Open Database"}, "ground_state": {"method": "r²SCAN+rVV10", "program": "dft", "energy_above_hull_meV_per_atom": 118, "magnetic_order": "none"}, "notes_on_the_results": {"notes": ["Every transition is moved up by 1.06 eV, which makes the least direct gap 6.29 eV, as in HSE06. That is also its band gap.", "The transition across r²SCAN+rVV10's least direct gap, at Γ, is forbidden or nearly so: its Kane energy 2|p|²/m is under 0.01 eV. The first transition at that point whose mean Kane energy is 1 eV or more lies 0.53 eV higher.", "Some polarisation reaches 1 per μm at 6.38 eV, and at 6.55 eV all of them do, a spread of 0.17 eV.", "Up to 13 eV, the mean ε₂, smoothed, has peaks of 2.6 at 7.0 eV and 2.5 at 8.0 eV.", "The remaining notes are on the crystal's structure and ground state.", "Its volume ends 8% smaller and its cell's a ends 7% shorter than in the measured structure from which it began. The calculation leaves out thermal and zero-point expansion.", "Another structure of this formula, a measured one (COD 2218069) in space group Pnma, made of separate C₄H₈ON₂ molecules whose atoms are bonded differently, lies 32 meV per atom below the crystal."]}, "run_times": {"this_property": ["HSE06 single point with band energies (60 atoms, 12 k-points, bands at 1 k-point): 2.1 min on 16 vCPUs (AMD EPYC).", "r²SCAN+rVV10 single point with independent-particle optics, 2 runs (60 atoms, 40 k-points): 22 s (1 k-point for the optics, 89 empty bands) and 5.7 min (126 empty bands) on 16 vCPUs (AMD EPYC).", "Together these used 2.2 vCPU-hours."]}}